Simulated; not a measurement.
{"formula": "LaNi6In6", "space_group": "Immm", "property": "orbital make-up of the electronic states", "method": {"name": "r²SCAN, with Löwdin's projections of the states", "program": "our DFT code", "known_error": "In our tests on 61 crystals, our DFT code and VASP agreed within 0.05 eV on a centre and 1 point on a share nine times in ten, but another choice of orbitals often changes a share by 10 to 60% of itself, and typically moves a centre by 0.1 eV, or by 0.3 for an early metal's d and 0.7 for a metal's p."}, "notes": ["Our DFT code projects the states on free atoms' orbitals, made orthogonal by Löwdin's method, and our own script averages over energy, so counts and shares are approximate.", "A shell's centre is the mean energy of the middle 80% of its filled states, over all its element's atoms, and its marks are the means around their 10% and 90% points. Its count includes its share of the bonds, so a formally empty shell has one too.", "Energies are from the Fermi level, and states are counted down to −12 eV, or −17 for La 5d, In 5s and In 5p. A shell may have gaps between its marks, so its centre is a mean and needn't be a level. Weight in a distant band can pull a mark far out, and the centre too.", "Densities of states are of both spins, and are converged to about 5%, except beside narrow peaks and in dips. Those at the Fermi level are averaged over about 0.1 eV, so beside a steep edge they take in its tail.", "The rest of the states lies in shells that aren't named, such as most elements' outer s, or in no orbital, as between the atoms. Most metals' empty p shells aren't projected on, so their neighbours' counts and shares take in part of that weight.", "The d shell of La is wide enough to take in part of the neighbours' states, so its weight in the filled states and at the Fermi level can be too high.", "The f shell of La is empty in the free atom, so its count is mixed in from other states, and its weight in the filled states and at the Fermi level depends much on the projection.", "These states are calculated without spin–orbit coupling, which would split In 5p."], "caution": "The crystal's structure or ground state is in some doubt; see the notes after the results.", "structure": {"cell": {"a": 5.287, "b": 8.997, "c": 9.224}, "sites": [["La", "2a", 0, 0, 0], ["Ni", "4h", 0, 0.2627, 0.5], ["Ni", "8k", 0.25, 0.25, 0.25], ["In", "4g", 0, 0.336, 0], ["In", "4i", 0, 0, 0.3448], ["In", "4j", 0.5, 0, 0.1862]], "relaxed_in": "r²SCAN", "starting_structure": "a calculated one from the Alexandria database"}, "values": {"filled_shells": {"La 5d": {"electrons_per_atom": 2.6, "centre_eV": -2.71, "lower_mark_eV": -6.4, "upper_mark_eV": -0.4}, "La 4f": {"electrons_per_atom": 0.2, "centre_eV": -1.7, "lower_mark_eV": -3.9, "upper_mark_eV": -0.3}, "Ni 3d": {"electrons_per_atom": 8.9, "centre_eV": -1.67, "lower_mark_eV": -2.9, "upper_mark_eV": -0.8}, "In 5s": {"electrons_per_atom": 1.1, "centre_eV": -5.82, "lower_mark_eV": -9.1, "upper_mark_eV": -2.1}, "In 5p": {"electrons_per_atom": 2.2, "centre_eV": -3.43, "lower_mark_eV": -7.6, "upper_mark_eV": -0.7}}, "states_at_the_fermi_level_per_eV_per_atom": 0.59, "mean_states_per_eV_per_atom_in_ranges_from_the_fermi_level": {"−1.5 to 0 eV": 1.42, "−0.3 to 0 eV": 0.53, "0 to 0.3 eV": 0.7, "0 to 1.5 eV": 0.42}, "shares_at_the_fermi_level_percent": {"Ni 3d": 49, "In 5p": 31, "La 5d": 11, "In 5s": 3, "La 4f": 1, "the rest": 5}, "states_at_the_fermi_level_per_eV_per_atom_of_its_element": {"La 5d": 0.81, "La 4f": 0.079, "Ni 3d": 0.63, "In 5s": 0.041, "In 5p": 0.4}}, "ground_state": {"method": "r²SCAN", "program": "our DFT code", "energy_above_hull_meV_per_atom": 79, "magnetic_order": "antiferromagnetic", "kind_of_order_is_decided_in_this_method": false}, "notes_on_the_results": {"notes": ["Within 1.5 eV of the Fermi level the density of states, per eV and atom and averaged over about 0.1 eV, is highest (2.93) at −1.05 eV. It stays above half of that from −2.48 to −0.73 eV, which reaches beyond those 1.5 eV. Within 1.5 eV of the Fermi level it is lowest (0.30) at the upper end of that range.", "The remaining notes are on the crystal's structure and ground state.", "The magnetic order is undecided, since the lowest states are too close to rank with confidence. Only some starts reach its moments, and DFT often gives such a metal moments that the real one lacks, so this one's may not be real."]}, "run_times": {"this_property": ["Our DFT code, r²SCAN single point with density of states (26 atoms, 112 k-points, 728-point k-mesh for the density of states, spin-polarised): 2.5 min on 16 vCPUs (AMD EPYC)."]}}